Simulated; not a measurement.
{"formula": "LaRu4As12", "space_group": "Im-3", "property": "electric field gradients and quadrupole couplings", "method": {"name": "r²SCAN", "program": "dft", "known_error": "In our tests on 74 crystals, 83 quadrupole couplings of various elements lay typically 10% from the measured ones, and within 25% four times in five, though small ones can be far off."}, "notes": ["The gradients are for atoms at rest. Vzz is the tensor's principal value of largest size. A coupling is the size of eQVzz/h, for the isotope's tabulated quadrupole moment Q (Stone, IAEA, INDC(NDS)-0833, 2021)."], "caution": "Some of these results are doubtful; see the notes after them.", "values": {"sites": {"La": {"Vzz_1e21_V_per_m2": 0.0}, "Ru": {"Vzz_1e21_V_per_m2": 6.0, "asymmetry": 0.0, "isotope": "101Ru", "quadrupole_coupling_size_MHz": 66.8, "highest_NQR_line_MHz": 20.0}, "As": {"Vzz_1e21_V_per_m2": -14.3, "asymmetry": 0.43, "Vzz_axis": "along ⟨100⟩", "isotope": "75As", "quadrupole_coupling_size_MHz": 108, "highest_NQR_line_MHz": 55.4}}}, "structure": {"cell": {"a": 8.545}, "sites": [["La", "2a", 0, 0, 0], ["Ru", "8c", 0.25, 0.25, 0.25], ["As", "24g", 0, 0.15, 0.3502]], "relaxed_in": "r²SCAN", "starting_structure": "a calculated one from the Open Quantum Materials Database"}, "ground_state": {"method": "r²SCAN", "program": "dft", "energy_above_hull_meV_per_atom": 0, "magnetic_order": "none"}, "notes_on_the_results": {"notes": ["By Löwdin's projections, As's p orbital along the axis of Vzz holds 1.24 electrons, and the two across it 1.05 each on average. These counts move charge from anions to cations, so they compare only between sites with like neighbours, and to about 0.03 electron. In our tests an imbalance of under 0.2 electron followed the gradient poorly.", "At Ru, a coarser mesh of k-points may change the gradient by up to a quarter, or by 0.04 × 10²¹ V/m² where it is small."]}, "run_times": {"this_property": ["r²SCAN single point with electric field gradients (17 atoms, 9×9×9 k-mesh): 11 s on 16 vCPUs (AMD EPYC).", "r²SCAN single point with electric field gradients (17 atoms, 256 k-points): 16 s on 4 vCPUs (AMD EPYC).", "r²SCAN single point (17 atoms, 256 k-points): 31 s on 4 vCPUs (AMD EPYC).", "Together these used 6.1 vCPU-minutes."]}}